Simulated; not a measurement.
{"formula": "Cu3PS4", "space_group": "Pmn2_1", "property": "large polarons", "method": {"name": "r²SCAN, by Fröhlich's model and Feynman's solution of it, from the band masses, the Born charges and the vibrations at Γ", "program": "dft", "known_error": "In our tests on six simple semiconductors and halides, the electrons' coupling lay within 20% of the value that follows from measurements in five (listed by Devreese, arXiv:cond-mat/0004497) and was half of it in CuCl (whose measured phonon we took from memory), and holes, edges of d or f bands and compounds of Pb, Bi or Po weren't tested."}, "notes": ["Masses are in electron masses, at the polar phonons' energy from each band edge, and α is the Fröhlich coupling. The model leaves out short-range forces, which can trap a carrier whatever its α.", "Here k is in the reciprocal vectors of the cell that is given.", "The remaining notes are on the crystal's structure and ground state.", "r²SCAN puts Cu's and Ag's filled d levels too high, so such a compound's gap is typically 0.6 to 1.1 eV too narrow, and can close."], "caution": "Some of these results are doubtful; see the notes after them.", "structure": {"cell": {"a": 7.219, "b": 6.291, "c": 6.039}, "sites": [["Cu", "2a", 0, 0.1514, 0], ["Cu", "4b", 0.247, 0.3248, 0.4923], ["P", "2a", 0, 0.8256, 0.5026], ["S", "2a", 0, 0.1355, 0.6231], ["S", "2a", 0, 0.8213, 0.1581], ["S", "4b", 0.2372, 0.668, 0.6182]], "relaxed_in": "r²SCAN", "starting_structure": "a measured one from the Crystallography Open Database"}, "values": {"electron_frohlich_coupling": null, "electron_polaron_binding_meV": null, "electron_polaron_mass_m_e": null, "hole_frohlich_coupling": null, "hole_polaron_binding_meV": null, "hole_polaron_mass_m_e": null, "mean_longitudinal_polar_phonon_meV": 44}, "ground_state": {"method": "r²SCAN", "program": "dft", "energy_above_hull_meV_per_atom": 0, "magnetic_order": "none"}, "notes_on_the_results": {"notes": ["ε∞ is 8.66 and ε₀ is 9.94, and 1/ε∞ − 1/ε₀, as a mean over directions, is 0.0149. The longitudinal polar modes that screen most lie between 21 and 62 meV.", "Electrons, at a point near k = (0, 0, 0.4): the conductivity mass is 0.67, and α uses ⟨√m⟩² = 0.76. Summed over the polar modes, α is 0.23, and with a mean phonon of 44 meV the length √(ħ/2mω) is 10.7 Å. The polaron is bound by 10.2 meV, and its mass is 0.70. With the band's anisotropy, the coupling is taken to add to the polaron's mass as α = 0.28 would in a round band. By direction and band, the masses run from about 0.37 to 2.1 or more, so one mass stands for them only roughly. None of these numbers for the electrons counts as a value, since in r²SCAN another valley, or a flat stretch of the band, lies within 0.05 eV of their edge, and the model leaves that out.", "Holes, at the zone-boundary point k = (0, 0.5, 0): the conductivity mass is 0.78, and α uses ⟨√m⟩² = 0.80. Summed over the polar modes, α is 0.24, and with a mean phonon of 44 meV the length √(ħ/2mω) is 10.4 Å. The polaron is bound by 10.6 meV, and its mass is 0.81. None of these numbers for the holes counts as a value, since in r²SCAN another valley, or a flat stretch of the band, lies within 0.05 eV of their edge, and the model leaves that out.", "With so narrow a calculated gap, ε∞ and a light band's mass can be far off, and the polarons' values with them."]}, "run_times": {"this_property": ["r²SCAN DFPT Γ-point phonons, permittivity and Born charges with their ground state (16 atoms, 96 k-points, 800-point k-mesh for the field's response in a reduced basis): 28 min on 16 vCPUs (Intel Xeon).", "r²SCAN single point with band energies, 2 runs (16 atoms, 36 k-points): 22 s (bands at 56 k-points) and 40 s (bands at 105 k-points) on 16 vCPUs.", "r²SCAN single point with band energies, 2 runs (16 atoms, 36 k-points, bands at 4 k-points): 25 s each on 4 vCPUs (Intel Xeon).", "Together these used 7.7 vCPU-hours."]}}